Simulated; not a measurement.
{"formula": "C22H12N6NiS4", "space_group": "P-1", "property": "magnetic ground state among collinear orders", "method": {"name": "r²SCAN+rVV10", "program": "dft", "known_error": "On insulators without a U in our tests, it told rightly whether a magnet has a net moment or is an antiferromagnet in 124 of 135, missed measured ordered moments by 0.4 μB on average, and gave an order to 9 of 22 that really have none. Its competing phases and elements may have used any of our builds. Put on one zero, their energies agreed within 0.13 meV per atom in nine of ten, but about one magnetic run in fifty ended in another state."}, "notes": ["The moments are spins alone, and a site's is that within a sphere whose radius is about 0.4 of its atom's shortest bond.", "A label such as C2 counts that element's sites, in the structure's order."], "caution": "Some of these results are doubtful; see the notes after them.", "structure": {"cell": {"a": 7.261, "b": 8.066, "c": 10.028, "alpha": 71.97, "beta": 81.95, "gamma": 71.64}, "sites": [["Ni", "1a", 0, 0, 0], ["C", "2i", 0.0076, 0.7162, 0.4366], ["C", "2i", 0.1789, 0.2282, 0.6147], ["C", "2i", 0.1947, 0.2945, 0.7249], ["C", "2i", 0.3007, 0.4025, 0.1492], ["C", "2i", 0.3032, 0.7612, 0.8383], ["C", "2i", 0.3146, 0.0368, 0.4542], ["C", "2i", 0.3403, 0.1136, 0.5574], ["C", "2i", 0.4001, 0.4181, 0.2501], ["C", "2i", 0.4003, 0.6635, 0.7437], ["C", "2i", 0.4097, 0.7762, 0.9389], ["C", "2i", 0.4696, 0.9269, 0.3983], ["N", "2i", 0.1623, 0.6659, 0.4794], ["N", "2i", 0.2039, 0.3484, 0.8179], ["N", "2i", 0.3965, 0.3078, 0.0587], ["H", "2i", 0.1462, 0.4637, 0.1359], ["H", "2i", 0.1698, 0.0642, 0.4202], ["H", "2i", 0.32, 0.3059, -0.0202], ["H", "2i", 0.3232, 0.4945, 0.3226], ["H", "2i", 0.3202, 0.6518, 0.6653], ["H", "2i", 0.4463, 0.867, 0.3213], ["S", "2i", 0.0554, 0.864, 0.8396], ["S", "2i", 0.2976, 0.8927, 0.0584]], "relaxed_in": "r²SCAN+rVV10", "starting_structure": "a measured one from the Crystallography Open Database"}, "values": {"magnetic_order": "antiferromagnetic", "kind_of_order_is_decided_in_this_method": true, "net_moment_μB_per_formula_unit": 0.0, "site_moments_μB": {"Ni": [0.33, -0.33], "C2": [0.06, -0.06], "S1": [0.04, -0.04]}, "list_of_orders": [{"order": "the ground state's order (spins opposed in none of the Ni–Ni pairs at 7.27 Å, all at 8.10 Å and none at 10.01 Å)", "energy_meV_per_magnetic_atom": -2.3}, {"order": "spins opposed in all of the Ni–Ni pairs at 7.27 Å, none at 8.10 Å and all at 10.01 Å", "energy_meV_per_magnetic_atom": -2.1}, {"order": "parallel spins on Ni", "energy_meV_per_magnetic_atom": 0}, {"order": "spins opposed in all of the Ni–Ni pairs at 7.27 Å, all at 8.10 Å and all at 10.01 Å", "energy_meV_per_magnetic_atom": 0.5}]}, "ground_state": {"method": "r²SCAN+rVV10", "program": "dft", "energy_above_hull_meV_per_atom": 278}, "notes_on_the_results": {"notes": ["By their coarse meshes of k-points, the list's energies can be several meV off.", "Spins are parallel out to 7.26 Å, and opposed in all of the Ni–Ni pairs at 8.07 Å and in all at 8.99 Å. The spins form alternating (010) layers, 7.3 Å apart.", "This is the lowest state found from nine collinear starts. The list's distances and energies, per Ni, are from rougher runs with fewer k-points, on the structure relaxed from parallel spins. With the two compared states relaxed and with the full k-points, this state lies 3.1 meV per Ni below the state whose large Ni spins are parallel. The list leaves out further states, from +49 up.", "Calculated moments can open a gap as narrow as this crystal's in one that is really a metal, as r²SCAN's do in TaSe₂, though a real gap may also be wider."]}}